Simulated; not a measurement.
{"formula": "SrZr4(PO4)6", "space_group": "R-3", "property": "band gap", "method": {"name": "HSE06, without phonons or spin–orbit coupling, but for the values that name the coupling", "program": "dft"}, "notes": ["Coordinates of k are in the reciprocal axes of the conventional cell."], "structure": {"cell": {"a": 8.738, "c": 23.458}, "sites": [["Sr", "3a", 0, 0, 0], ["Zr", "6c", 0, 0, 0.1496], ["Zr", "6c", 0, 0, 0.3559], ["P", "18f", 0.0083, 0.2907, 0.7476], ["O", "18f", 0.0025, 0.1822, 0.0881], ["O", "18f", 0.0035, 0.8086, 0.1972], ["O", "18f", 0.0568, 0.2201, 0.4029], ["O", "18f", 0.0652, 0.2187, 0.6975]], "relaxed_in": "r²SCAN", "starting_structure": "a calculated one from the Materials Project"}, "values": {"band_gap_eV": 6.42, "gap_type": "direct", "valence_top_at": "zone-boundary point k = (0, 0.5, 1)", "conduction_bottom_at": "zone-boundary point k = (0, 0.5, 1)", "least_direct_gap_eV": 6.42, "band_gap_with_spin_orbit_eV": 6.42}, "ground_state": {"method": "r²SCAN", "program": "dft", "energy_above_hull_meV_per_atom": 0, "band_gap_eV": 5.21, "magnetic_order": "none"}, "notes_on_the_results": {"notes": ["The conduction bands are as low at a point near k = (0.05, 0, 1.15), to within 0.01 eV.", "Spin–orbit coupling doesn't change the gap in r²SCAN on this structure, and so is taken not to change HSE06's."], "on_the_method": {"known_error": "In our tests on 19 crystals other than halides to which it gave over 6 eV, HSE06 missed the measured gap, mostly an edge of absorption, by 0.65 eV on average, and was usually too narrow."}}, "run_times": {"this_property": ["HSE06 single point with band energies (35 atoms, 16 k-points, bands at 1 k-point): 29 s on 16 vCPUs (AMD EPYC).", "r²SCAN+SOC single point with band energies (35 atoms, 25 k-points, with a search for the band edges over many further k-points): 29 s on 16 vCPUs (AMD EPYC).", "Together these used 15 vCPU-minutes.", "Of these, the runs added for a study of the band edges with spin–orbit coupling (methods run: r²SCAN+SOC) used 7.7 vCPU-minutes.", "A calculation may also rest on runs that weren't added for it."]}}